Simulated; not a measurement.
{"formula": "Pt2Ag3Au4", "space_group": "C2/m", "property": "orbital make-up of the electronic states", "method": {"name": "r²SCAN, with Löwdin's projections of the states", "program": "our DFT code", "known_error": "In our tests on 61 crystals, our DFT code and VASP agreed within 0.05 eV on a centre and 1 point on a share nine times in ten, but another choice of orbitals often changes a share by 10 to 60% of itself, and typically moves a centre by 0.1 eV, or by 0.3 for an early metal's d and 0.7 for a metal's p."}, "notes": ["Our DFT code projects the states on free atoms' orbitals, made orthogonal by Löwdin's method, and our own script averages over energy, so counts and shares are approximate.", "A shell's centre is the mean energy of the middle 80% of its filled states, over all its element's atoms, and its marks are the means around their 10% and 90% points. Its count includes its share of the bonds, so a formally empty shell has one too.", "Energies are from the Fermi level, and states are counted down to −12 eV. A shell may have gaps between its marks, so its centre is a mean and needn't be a level. Weight in a distant band can pull a mark far out, and the centre too.", "Densities of states are of both spins, and are converged to about 5%, except beside narrow peaks and in dips. Those at the Fermi level are averaged over about 0.1 eV, so beside a steep edge they take in its tail.", "These states are calculated without spin–orbit coupling, which would split Au 5d and Pt 5d."], "caution": "Some of these results are doubtful; see the notes after them.", "structure": {"cell": {"a": 12.268, "b": 4.139, "c": 6.297, "beta": 108.5}, "sites": [["Pt", "4i", 0.3311, 0, 0.9969], ["Ag", "2a", 0, 0, 0], ["Ag", "4i", 0.1118, 0, 0.6692], ["Au", "4i", 0.2241, 0, 0.3289], ["Au", "4i", 0.4467, 0, 0.6728]], "relaxed_in": "r²SCAN", "starting_structure": "a calculated one from the Alexandria database"}, "values": {"filled_shells": {"Pt 5d": {"electrons_per_atom": 9.2, "centre_eV": -2.38, "lower_mark_eV": -5.3, "upper_mark_eV": -0.8}, "Ag 4d": {"electrons_per_atom": 9.8, "centre_eV": -4.45, "lower_mark_eV": -6.1, "upper_mark_eV": -2.5}, "Au 5d": {"electrons_per_atom": 9.8, "centre_eV": -4.21, "lower_mark_eV": -6.1, "upper_mark_eV": -2.1}}, "states_at_the_fermi_level_per_eV_per_atom": 0.27, "mean_states_per_eV_per_atom_in_ranges_from_the_fermi_level": {"−1.5 to 0 eV": 0.84, "−0.3 to 0 eV": 0.31, "0 to 0.3 eV": 0.26, "0 to 1.5 eV": 0.27}, "shares_at_the_fermi_level_percent": {"Pt 5d": 29, "Au 5d": 14, "Ag 4d": 6, "the rest": 51}, "states_at_the_fermi_level_per_eV_per_atom_of_its_element": {"Pt 5d": 0.35, "Ag 4d": 0.048, "Au 5d": 0.086}}, "ground_state": {"method": "r²SCAN", "program": "our DFT code", "energy_above_hull_meV_per_atom": 30, "magnetic_order": "none"}, "notes_on_the_results": {"notes": ["Within 1.5 eV of the Fermi level the density of states, per eV and atom and averaged over about 0.1 eV, is highest (1.55) at −1.15 eV. It stays above half of that from −1.53 to −0.73 eV, which reaches beyond those 1.5 eV. Within 1.5 eV of the Fermi level it is lowest (0.26) at +0.35 eV.", "The rest of the states lies in shells that aren't named, such as most elements' outer s, or in no orbital, as between the atoms. At the Fermi level it is so large that the named shells are a poor description. Most metals' empty p shells aren't projected on, so their neighbours' counts and shares take in part of that weight."]}, "run_times": {"this_property": ["Our DFT code, r²SCAN single point with density of states (9 atoms, 486 k-points, 3,179-point k-mesh for the density of states): 62 s on 16 vCPUs (AMD EPYC)."]}}